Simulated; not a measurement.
{"step": "CHCHC* → CHCC* + H*", "face": "ScSi(010)", "about": "Part of a network of reactions for the thermal atomic layer deposition of ScSi on itself. The slab was cut from the crystal at rev-vdW-DF2's lattice (a = 3.975, b = 9.870, c = 3.658 Å), and is 7.6 Å thick, with its lowest 50% of atoms held and Sc and Si outermost. In rev-vdW-DF2 it had the lowest surface energy of 26 endings of 9 low-index faces that aren't polar, each in its smallest cell, at chemical potentials midway between those of the film's equilibria with its two neighbouring solids. In rev-vdW-DF2's tests of this slab with Cl, CO and an adatom, a finer k-mesh than the energies' moved an energy of adsorption by up to 0.01 eV (0.6%), a wider cell (where the site was the same) by 0.007 eV (0.3%), and more held layers by 0.02 eV (1.1%), where the percentages are of those energies' mean size. Its low work function can bring the program's warning of density in the vacuum, but 7.5 Å more vacuum moved the energies of HN(CH₃)₂, CH₃ and Br by at most 0.001 eV (0.1% of their binding).", "method": "Plane-wave PAW DFT in our DFT code. rev-vdW-DF2 made the structures and vibrations, from starts that learned potentials proposed, and r²SCAN+rVV10, optB88-vdW and RPBE are single points on those structures. optB88-vdW is close kin to rev-vdW-DF2, so their agreement shows little, and RPBE has no dispersion, so it binds large fragments too weakly. A star marks what is adsorbed. Each fragment is alone in its cell on a clean face, where a film that grows is crowded and rough. Energies are electronic, with no zero-point energy unless they say so. The slab is Sc32Si32, with its lowest 32 atoms held, in a cell of 1.16 nm² by 25 Å, with a dipole correction. Its k-mesh is 2×2 shifted for structures and 3×3 for energies, which are extrapolated from a Gaussian smearing of 0.2 eV. Each energy had a search for lower electronic states. rev-vdW-DF2's also tested for a magnet, and the other methods have spin only where it found one. Wavenumbers are with the slab held still, so by the reduced mass the stretch of a bond to one of its atoms is too low, by up to about half where that atom is much the lighter. Reactants and products are each at their lowest found, and apart, from runs that aren't among those timed here. Atoms count as bonded within 1.22 times the sum of their covalent radii plus 0.1 Å, and hollows of different stacking aren't told apart.", "search": "The learned potential PET-MAD began 18 scans and 40 guesses with the bonds half made, and refined the lowest, which it also tried at 24 other places. Another learned potential climbed from 32 copies of the lowest tops. DFT tried 4 of the lowest paths, and a lower one may exist. Moves between sites and conformers are taken to be faster than the step. One calculator jumped between all these structures, which is the likely cause of any warning on its trajectory's energy.", "known_errors": ["Against 15 barriers of small molecules on Ru, Rh, Ir and NiAl, derived from measurements (three are those of functionals that match molecular beams, one of them RPBE), the mean absolute error was 0.41 eV (46% of the mean size) in rev-vdW-DF2, 0.50 (55%) in r²SCAN+rVV10, 0.35 (39%) in optB88-vdW and 0.16 (18%) in RPBE. On average rev-vdW-DF2 put the 7 from the gas 0.56 eV (77%) too low, the 5 splittings on the surface 0.29 eV (31%) too low and the 3 recombinations 0.28 eV (22%) too high. In rev-vdW-DF2, 29 differences between them of over 0.2 eV (0.87 on average) were 58% off, and 86% had the right sign. So rev-vdW-DF2 missed our pass mark (0.2 eV and 25%, with differences under 50% off and 85% right in sign). RPBE met it. Trends between faces are barely tested. No measured case had a halogen, a precursor or a large ligand, or was on Mo or a silicide.", "A random 162 steps were searched again on PET-MAD alone, about three times as hard and from another seed. In rev-vdW-DF2 its top was over 0.1 eV lower (about 14% of a typical barrier) in 24, and that much higher in 11. Only 10 of the lower ones were converged saddles that lead to the products, and those were at most 0.5 eV lower.", "As a test of the program alone, VASP made r²SCAN+rVV10 single points on the same structures for 1099 steps of smaller fragments without spin. Its barriers differed from our DFT code's by a mean 0.004 eV (0.6% of their mean size), and by at most 0.03."], "outcome": "The top is a saddle that was converged on DFT's forces, with a negative curvature along its mode. DFT relaxations from its two sides gave the structures before and after it. Those could stop at 0.05 eV/Å, so either may be a shelf and no true minimum.", "top_above_the_reactants_eV": {"rev-vdW-DF2": 1.61, "r²SCAN+rVV10": 1.72, "optB88-vdW": 1.65, "RPBE": 1.73, "range": "0.12 eV, 7% of their mean size (0.11 eV without RPBE)"}, "reaction_energy_eV": {"rev-vdW-DF2": 0.42, "r²SCAN+rVV10": 0.43, "optB88-vdW": 0.4, "RPBE": 0.47, "range": "0.07 eV, 16% of their mean size (0.03 eV without RPBE)", "signs": "agree"}, "rates": {"about": "By transition-state theory, at kT/h over the highest in free energy of the top and the two sides, with no tunnelling, diffusion or count of equivalent paths. Where two fragments meet, a constant is per site, and is to be multiplied by both coverages. The adsorbate's atoms vibrate harmonically on a rigid slab, with imaginary modes and those under 50 cm⁻¹ raised to that, which understates the entropy of what is loosely bound.", "°C": [200, 300, 400], "forward": {"rev-vdW-DF2_zero_point_change_to_the_top_eV": -0.19, "rev-vdW-DF2_prefactor_over_the_top_at_300_°C_per_s": "1.2e+13", "log10_rate_constant_per_s": {"rev-vdW-DF2": [-2.2, 0.5, 2.5], "r²SCAN+rVV10": [-3.4, -0.5, 1.6], "optB88-vdW": [-2.6, 0.2, 2.2], "RPBE": [-3.5, -0.5, 1.6], "range": [1.3, 1.0, 0.9], "range_without_RPBE": [1.2, 1.0, 0.9]}}, "backward": {"rev-vdW-DF2_zero_point_change_to_the_top_eV": -0.02, "rev-vdW-DF2_prefactor_over_the_top_at_300_°C_per_s": "4.1e+12", "log10_rate_constant_per_s": {"rev-vdW-DF2": [0.1, 2.3, 3.8], "r²SCAN+rVV10": [-1.0, 1.4, 3.1], "optB88-vdW": [-0.5, 1.8, 3.4], "RPBE": [-0.6, 1.7, 3.3], "range": [1.1, 0.9, 0.7], "range_without_RPBE": [1.1, 0.9, 0.7]}}}, "in_rev-vdW-DF2": {"apart": {"CHCHC*": "C to 2 Sc and 1 Si; C to 2 Sc", "CHCC*": "C to 2 Sc and 1 Si; C to 2 Sc (×2)", "H*": "H to 2 Sc"}, "along_the_path": {"before": {"eV_against_the_top_on_the_structures_mesh": -1.61, "parting_C2–H3_Å": 1.11, "bonded": "C to 2 Sc and 1 Si; C to 2 Sc"}, "top": {"eV_against_the_top_on_the_structures_mesh": 0.0, "parting_C2–H3_Å": 1.62, "bonded": "C to 3 Sc and 1 Si; C to 2 Sc (×2); H to 1 Sc"}, "after": {"eV_against_the_top_on_the_structures_mesh": -0.61, "parting_C2–H3_Å": 2.7, "bonded": "C to 2 Sc and 1 Si; C to 2 Sc (×2); H to 2 Sc and 1 Si"}}, "at_the_top": {"bonds_to_the_slab_Å": {"C1–Si(s)": [1.93], "C1–Sc(s)": [2.18, 2.59, 2.66], "C2–Sc(s)": [2.53, 2.56], "H3–Sc(s)": [2.07], "C4–Sc(s)": [2.31, 2.63]}, "own_bonds_Å": {"C1–C2": 1.39, "C2–C4": 1.34, "C4–H5": 1.09}, "bader_charge_e": -2.41, "bader_charges_e": {"C1": -1.28, "C2": -0.34, "H3": -0.37, "C4": -0.45, "H5": 0.03}, "work_function_eV": {"clean": 2.93, "with_it": 3.41}, "d_band_centre_of_the_bonded_atoms_when_clean_eV": 1.38, "largest_move_of_a_slab_atom_Å": 0.46, "wavenumbers_cm-1": "885i 153 183 259 312 439 518 597 634 814 882 1010 1119 1536 3043", "structure_Å": "C1 0.00 0.00 0.97; C2 0.37 -1.17 1.62; H3 -0.95 -2.09 1.40; C4 1.48 -1.83 1.99; H5 1.53 -2.77 2.55; Si(s) 0.02 -0.56 -0.87; Sc(s) 2.48 -0.66 0.27; Sc(s) -2.38 -0.64 0.19; Sc(s) -0.17 1.98 0.07; Sc(s) 0.23 -3.20 0.12"}}, "run_times": ["a search for a fragment's poses with the learned potential PET-MAD (69 atoms): 364 s on 16 vCPUs (Intel Xeon).", "a search for a step's saddles with the learned potential PET-MAD (69 atoms): 970 s on 16 vCPUs (AMD EPYC).", "rev-vdW-DF2 search for a saddle and its ends in our DFT code, with the learned potential PET-MAD choosing the steps, 2 runs (69 atoms): 1,300 to 1,968 s each on 16 vCPUs (Intel Xeon).", "rev-vdW-DF2 relaxation of a slab in our DFT code (64 atoms): 66 s on 16 vCPUs (Intel Xeon).", "rev-vdW-DF2 single point on a slab in our DFT code, with a search for lower electronic states, 3 runs (64 to 69 atoms): 26 to 259 s each on 16 vCPUs (AMD EPYC, Intel Xeon).", "r²SCAN+rVV10 single point on a slab in our DFT code, with a search for lower electronic states, 2 runs (64 to 69 atoms): 99 to 123 s each on 16 vCPUs (AMD EPYC).", "optB88-vdW single point on a slab in our DFT code, with a search for lower electronic states, 2 runs (64 to 69 atoms): 34 to 94 s each on 16 vCPUs (AMD EPYC, Intel Xeon).", "RPBE single point on a slab in our DFT code, with a search for lower electronic states, 2 runs (64 to 69 atoms): 48 to 65 s each on 16 vCPUs (Intel Xeon).", "searches for saddles and their ends with a learned potential, and not DFT (69 atoms): 19 s on one shared H100.", "rev-vdW-DF2 force constants of an adsorbate by finite differences in our DFT code (69 atoms): 373 s on 16 vCPUs (AMD EPYC)."]}